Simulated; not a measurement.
{"formula": "ZnWO4", "space_group": "C2/c", "property": "Seebeck coefficient against doping and temperature", "of": {"carriers": "electrons"}, "method": {"name": "Boltzmann equation at a constant relaxation time, on HSE06's bands with spin–orbit coupling, as our own script fitted them to its levels and r²SCAN's", "program": "The DFT code and BoltzTraP2 26.3.1", "known_error": "In our only tests with gaps over 1 eV in r²SCAN, on three oxides and TiCoSb, whose gaps reach 2.2 eV, it fell short of all 14 measured coefficients, typically by a third."}, "notes": ["BoltzTraP2 interpolated the bands from 284 k-points that symmetry leaves distinct, and misses further points near the edges by about 1 meV.", "Each mass is that of one parabolic band with as many electrons and the same conductivity or Seebeck coefficient.", "The values without an axis are for grains of all orientations side by side. In so low a symmetry the axes are the conductivity's principal ones, which are found anew at each doping and temperature.", "While one sign of carrier conducts, the coefficient depends on how the relaxation time changes with energy, and not on its length. The second set of values has scattering in proportion to the density of states, which in doped crystals missed measurements by more, nearly always falling short, and sometimes had the wrong sign.", "Doping only moves the Fermi level in the static crystal's bands, which is crude at 10²¹ per cm³. Phonon drag and polarons are left out, and whether the crystal can be so doped or so heated isn't calculated.", "The remaining notes are on the crystal's structure and ground state.", "In a wide-gap oxide of Ti, V, Nb, Ta, Mo or W, the gap in r²SCAN+rVV10 is typically 0 to 15% below the measured edge of absorption, by our tests."], "caution": "Some of these results are doubtful; see the notes after them.", "structure": {"cell": {"a": 6.424, "b": 12.383, "c": 4.757, "beta": 131.7}, "sites": [["Zn", "4e", 0, 0.119, 0.25], ["W", "4e", 0, 0.5914, 0.25], ["O", "8f", 0.2251, 0.4551, 0.2557], ["O", "8f", 0.2282, 0.3222, 0.7672]], "relaxed_in": "r²SCAN+rVV10", "starting_structure": "a calculated one from the Alexandria database"}, "values": {"net_doping_per_cm3": [1e+18, 1e+19, 1e+20, 1e+21], "seebeck_coefficient_microvolt_per_K": {"300 K": [-662, -464, -268, -102], "600 K": [-746, -548, -351, -163], "900 K": [-786, -588, -390, -194]}, "seebeck_coefficient_with_scattering_by_density_of_states_microvolt_per_K": {"300 K": [-617, -419, -226, -63], "600 K": [-700, -502, -305, -125], "900 K": [-746, -548, -350, -160]}, "seebeck_coefficient_by_axis_microvolt_per_K": {"best conducting": {"300 K": [-664, -466, -272, -111], "600 K": [-754, -556, -359, -169], "900 K": [-788, -589, -391, -192]}, "second": {"300 K": [-657, -459, -263, -84], "600 K": [-722, -524, -326, -132], "900 K": [-756, -558, -360, -229]}, "third": {"300 K": [-662, -464, -267, -101], "600 K": [-756, -558, -362, -183], "900 K": [-814, -615, -418, -163]}}, "conductivity_over_relaxation_time_1e18_per_ohm_m_s": {"300 K": [0.009, 0.09, 0.91, 9.1], "600 K": [0.0088, 0.088, 0.88, 8.6], "900 K": [0.0082, 0.082, 0.82, 7.9]}, "conductivity_over_relaxation_time_by_axis_1e18_per_ohm_m_s": {"best conducting": {"300 K": [0.014, 0.14, 1.4, 15], "600 K": [0.014, 0.14, 1.5, 15], "900 K": [0.014, 0.14, 1.4, 13]}, "second": {"300 K": [0.0079, 0.079, 0.8, 7.5], "600 K": [0.0069, 0.069, 0.69, 6.1], "900 K": [0.0056, 0.056, 0.56, 5.2]}, "third": {"300 K": [0.0051, 0.051, 0.51, 4.8], "600 K": [0.0051, 0.051, 0.51, 5.0], "900 K": [0.0052, 0.052, 0.52, 4.9]}}, "fermi_level_above_the_conduction_band_bottom_eV": {"300 K": [-0.13, -0.08, -0.01, 0.09], "600 K": [-0.32, -0.2, -0.08, 0.07], "900 K": [-0.53, -0.35, -0.17, 0.03]}, "conductivity_mass_in_electron_masses": {"300 K": [3.1, 3.1, 3.1, 3.1], "600 K": [3.2, 3.2, 3.2, 3.3], "900 K": [3.4, 3.4, 3.5, 3.6]}, "seebeck_mass_in_electron_masses": {"300 K": [3.7, 3.7, 3.7, 3.7], "600 K": [3.5, 3.5, 3.5, 3.4], "900 K": [3.2, 3.2, 3.2, 3.0]}, "highest_power_factor_over_relaxation_time_1e10_W_per_m_K2_s": {"300 K": 9.5, "600 K": 23, "900 K": 30}, "doping_at_that_power_factor_per_cm3": {"300 K": 7e+20, "600 K": 1e+21, "900 K": 1e+21}, "seebeck_coefficient_at_that_power_factor_microvolt_per_K": {"300 K": -126, "600 K": -163, "900 K": -194}, "gap_of_these_bands_eV": 4.69}, "ground_state": {"method": "r²SCAN+rVV10", "program": "dft", "energy_above_hull_meV_per_atom": 67, "magnetic_order": "none"}, "notes_on_the_results": {"notes": ["The bands are r²SCAN's, corrected by a fit to HSE06's own levels at 46 k-points. Near the edges the fit misses a point that is left out of it by about 5 meV, on average.", "The bands have a gap of 4.69 eV, against a gap of 3.53 eV in r²SCAN with spin–orbit coupling.", "Within 0.3 eV of their bottom, the conduction bands have minima at Γ (one valley).", "The highest power factor is sought among the dopings of 10¹⁷ to 10²¹ per cm³ that give the coefficient the carriers' own sign, and leave the Fermi level within 0.5 eV of the gap. At 600 and 900 K it is still rising at one of those limits.", "The remaining notes are on the crystal's structure and ground state.", "The crystal lies 67 meV per atom above another structure of this formula, a measured one (COD 1520641) in space group P2/c."]}, "run_times": {"this_property": ["r²SCAN single point, 2 runs (12 atoms): 7 s (75 k-points) and 11 s (252 k-points) on 4 vCPUs (AMD EPYC).", "r²SCAN single point with band energies (12 atoms, 75 k-points, bands at 142 k-points): 6 s on 16 vCPUs (AMD EPYC).", "r²SCAN single point with band energies, 2 runs (12 atoms, 75 k-points, bands at 30 k-points): 6 to 9 s each on 4 vCPUs (AMD EPYC).", "r²SCAN+SOC single point with band energies, 5 runs (12 atoms, 75 k-points): from 5 s (bands at 14 k-points) to 29 s (bands at 119 k-points) on 16 vCPUs, summing to 77 s.", "Gaussian-process model of a hybrid's correction to the bands, 3 runs: 2 s each on 4 vCPUs (AMD EPYC), summing to 6 s.", "HSE06+SOC single point with band energies, 2 runs (12 atoms, 32 k-points, light settings): 40 s (bands at 18 k-points) and 41 s (bands at 14 k-points) on 16 vCPUs (AMD EPYC).", "BoltzTraP2, band interpolation and Boltzmann transport (12 atoms, 11 bands, 284 irreducible k-points): 7 s on 4 vCPUs (AMD EPYC).", "BoltzTraP2, band interpolation and search for valleys (12 atoms, 11 bands, 284 irreducible k-points): 3 s on 4 vCPUs (AMD EPYC).", "Together these used 47 vCPU-minutes."]}}